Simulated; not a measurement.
{"material": "HfO2 with La on 3.12% of the cation sites, Gd on 3.12% of the cation sites and compensating vacancies on 1.56% of the O sites, stress-free", "series": ["HfO2 with 1 La on cation sites, 1 X on cation sites and 1 anion vacancy, in a cell of 32 formula units, stress-free: the element X changes", "Fluorite oxides with 1 La on cation sites, 1 Gd on cation sites and 1 anion vacancy, in a cell of 32 formula units, stress-free: the host changes", "HfO2 with 1 X on cation sites, 1 Gd on cation sites and 1 anion vacancy, in a cell of 32 formula units, stress-free: the element X changes", "HfO2 with n La on cation sites, n Gd on cation sites and n anion vacancies, in a cell of 32 formula units, stress-free: the number n changes"], "method": "Plane-wave PAW DFT in our DFT code, with static nuclei, in a neutral periodic cell of 32 formula units, Hf30LaGdO63. Structures were searched with the learned potential PET-MAD, which also proposed the steps, and relaxed on r²SCAN+rVV10's forces at the k-point (¼, ¼, ¼). Values in r²SCAN, PBEsol and LDA are each relaxed again in that functional, on its own lattice, and HSE06's are single points on the r²SCAN+rVV10 structures. Energies, gaps and charges are taken on four k-points that include Γ, after a search for lower electronic states, which also tries spin in the main method, and in the others if the gap is narrow. A gap is between the last filled and the first empty level there, a defect's included. The smooth cutoff is centred at 570 eV, or 510 eV in HSE06. The cell's edges are free and its angles held. The polar phase's long axis is a, its polar and spacer layers alternate along b, and its polar axis is c. Space groups are those of the pure oxides. The starting state was tested for a plateau by relaxing its atoms further, towards 0.001 eV/Å, and then its cell if they moved, and any fall of over 0.5 meV per formula unit was kept. The reversed states and any minimum on a route weren't tested so. The cations are in one fixed quasi-random arrangement. The 4f shell of Gd is held in the core. Coordinations are Hoppe's effective ones, with their weighted bond lengths. The dopants' and vacancies' sites aren't searched again in the reversed state, so it can differ in energy. Uniform reversal is a climbing elastic band on which the rows of anions along c are held in step, as is the ions' net shift along a and b. The atoms are otherwise free. A barrier is its top over the starting state. That top wasn't tested for a second unstable direction, so a lower way may lie beside it. The polarisation is half the charge that a reversal moves along c, by Berry phases. Those phases, and the images' and the reversed state's energies, are at (¼, ¼, ¼). The steepest slope is the field along c at which the band's own path would run downhill throughout. Nothing is relaxed in a field, so it only estimates the intrinsic coercive field. Real films switch by nuclei and moving walls, at lower fields. The free path holds no atoms, and its barrier depends on the cell's size. It was searched with PET-MAD, on which its way between the saddles rests. The other methods have only the saddle that is highest in the main one.", "known_errors": ["The checks against measurements give mean differences, for r²SCAN+rVV10 unless another method is named. Our marks were set beforehand. A value's is in brackets, and changes between compositions or stresses have to be within 50% of their size, with 80% going the right way.", "The polarisation by the tetragonal route, against spontaneous ones inferred from Y-doped HfO2 films: 12% off on 3 values (mark 20%). This met our marks.", "That polarisation, against √3 times the remanent one of (111) HfO2 films with Ce, Y or Zr: 2.1 times as large on 5 values (mark 20%); the changes are 46% off; 2 of 2 go the right way. This missed our marks. A remanent value counts only the part of a film that is polar and switches.", "The steepest slope of a uniform reversal's energy against its polarisation, on the route where it's least, against the coercive fields along c of (111) HfO2 films with Ce, Y or Zr: 7.7 times as large on 5 values (mark 50%). This missed our marks. Films switch by nuclei and moving walls.", "Barriers have no measured values. Other dopants weren't checked, nor the effects of vacancies or strain.", "VASP's r²SCAN+rVV10 differs by 4% on 22 barriers (of 74 meV per formula unit on average).", "In undoped crystals, on 24 barriers (of 106 meV per formula unit on average), the differences from the RPA are 5% for r²SCAN+rVV10, 7% for r²SCAN, 5% for PBEsol, 9% for LDA and 12% for HSE06.", "The free path is searched twice, the second time harder, and the lower sound one is kept. ", "Our DFT code warns that the Berry phases' mesh is coarse, but 2×2×4 k-points changed 15 polarisations by 0.3% at most.", "Another quasi-random arrangement of the dopants changed 48 uniform barriers by 11% on average, and 37 meV per formula unit at most."], "starting_state": {"r²SCAN+rVV10": {"a_b_c_A": [5.254, 5.036, 5.08], "volume_per_cation_site_A3": 33.6, "by_element": {"La": {"coordination": 6.3, "bond_A": 2.399, "bader_charge_e": 2.12}, "Hf": {"coordination": 6.7, "bond_A": 2.129, "bader_charge_e": 2.73}, "Gd": {"coordination": 6.8, "bond_A": 2.291, "bader_charge_e": 2.21}, "O": {"coordination": 3.4, "bond_A": 2.134, "bader_charge_e": -1.37}}, "mean_anion_shifts_from_fluorite_A": {"tetragonal_along_a": 0.345, "polar_along_c": 0.282, "antipolar_along_c": 0.283}}, "gap_eV": {"r²SCAN+rVV10": 3.95, "HSE06": 5.02}}, "uniform_reversal": {"by the tetragonal structure": {"motion": "The threefold oxygens go back through their fluorite sites, and the same layers end polar.", "barrier_meV_per_formula_unit": {"r²SCAN+rVV10": 68.4, "r²SCAN": 64.4, "PBEsol": 61.9, "LDA": 62.7, "HSE06": 58.5}, "polarisation_uC_per_cm2": {"r²SCAN+rVV10": 48.8, "r²SCAN": 46.9, "PBEsol": 48.9, "LDA": 51.1}, "steepest_slope_as_a_field_there_and_back_MV_per_cm": {"r²SCAN+rVV10": [17.4, 12.4], "r²SCAN": [16.4, 12.1], "PBEsol": [16.4, 12.1], "LDA": [17.5, 12.3]}, "reversed_state's_energy_meV_per_formula_unit": {"r²SCAN+rVV10": 33.7, "r²SCAN": 31.3, "PBEsol": 28.5, "LDA": 31.0}, "r²SCAN+rVV10": {"tetragonal_minimum": "a distorted one, in which only 27% of the Hf and Zr that could have eight bonds keep them", "anions'_mean_travel_against_the_cations_A": 0.534, "effective_charge_of_an_anion_over_that_travel_e": -1.95, "images": {"charge_switched_uC_per_cm2": [0.0, 6.6, 16.3, 27.2, 36.3, 43.9, 48.7, 56.1, 65.6, 76.3, 82.2, 90.6, 97.5], "energy_meV_per_formula_unit": [0.0, 19.8, 47.0, 59.3, 50.7, 33.3, 25.9, 38.2, 58.0, 68.2, 61.8, 47.1, 33.7], "largest_force_left_eV_per_A": 0.08}}, "top": {"r²SCAN+rVV10": {"a_b_c_A": [5.216, 5.089, 5.105], "volume_per_cation_site_A3": 33.88, "by_element": {"La": {"coordination": 6.6, "bond_A": 2.408, "bader_charge_e": 2.15}, "Hf": {"coordination": 6.4, "bond_A": 2.121, "bader_charge_e": 2.73}, "Gd": {"coordination": 6.8, "bond_A": 2.302, "bader_charge_e": 2.21}, "O": {"coordination": 3.2, "bond_A": 2.13, "bader_charge_e": -1.37}}, "mean_anion_shifts_from_fluorite_A": {"tetragonal_along_a": 0.289, "polar_along_c": -0.131, "antipolar_along_c": -0.113}}, "gap_eV": {"r²SCAN+rVV10": 4.41, "HSE06": 5.55}}}, "with the layers changing roles": {"motion": "The spacer layers turn polar as the polar ones turn into spacers. Halfway is the Pbcn structure, or the tetragonal one where the antipolar shift vanishes.", "barrier_meV_per_formula_unit": {"r²SCAN+rVV10": 92.5, "r²SCAN": 64.5, "PBEsol": 88.5, "HSE06": 51.1}, "HSE06_along_the_band": {"about": "The r²SCAN+rVV10 top is image 8, where the start is 0. HSE06 was run on each inner image whose r²SCAN+rVV10 energy over the start is positive and exceeds 80% of HSE06's at that top, and its highest counts as its top. Its own path wasn't relaxed.", "energy_by_image_meV_per_formula_unit": {"2": 31.4, "3": 47.2, "4": 43.0, "5": 29.9, "6": 20.0, "7": 31.5, "8": 47.2, "9": 51.1, "10": 39.6}}, "another_way": "In r²SCAN+rVV10 this band keeps an antipolar shift halfway, as the Pbcn structure does. A second band to the same state, begun by the tetragonal structure, has a barrier of 71.8 meV per formula unit. So this route's other values aren't for the lowest way to that state.", "polarisation_uC_per_cm2": {"r²SCAN+rVV10": 48.4, "r²SCAN": 46.3, "PBEsol": 48.5, "LDA": 51.0}, "steepest_slope_as_a_field_there_and_back_MV_per_cm": {"r²SCAN+rVV10": [16.9, 14.6], "r²SCAN": [13.4, 11.8], "PBEsol": [16.1, 13.9]}, "reversed_state's_energy_meV_per_formula_unit": {"r²SCAN+rVV10": 19.1, "r²SCAN": 16.4, "PBEsol": 17.8, "LDA": 21.1}, "no_field": "In LDA the band takes another way, or is too irregular for one.", "antipolar_shift_near_halfway_A": {"r²SCAN+rVV10": 0.39, "r²SCAN": 0.4, "PBEsol": 0.38, "LDA": 0.03}, "r²SCAN+rVV10": {"anions'_mean_travel_against_the_cations_A": 0.531, "effective_charge_of_an_anion_over_that_travel_e": -1.94, "images": {"charge_switched_uC_per_cm2": [0.0, 9.9, 20.7, 30.8, 39.9, 46.0, 49.6, 53.1, 59.9, 68.0, 77.3, 87.4, 96.8], "energy_meV_per_formula_unit": [0.0, 15.2, 51.9, 80.4, 89.2, 86.0, 83.8, 87.5, 92.6, 85.5, 62.9, 32.6, 19.1], "largest_force_left_eV_per_A": 0.06}}, "top": {"r²SCAN+rVV10": {"a_b_c_A": [5.518, 5.027, 5.158], "volume_per_cation_site_A3": 35.77, "by_element": {"La": {"coordination": 5.8, "bond_A": 2.383, "bader_charge_e": 2.14}, "Hf": {"coordination": 5.7, "bond_A": 2.083, "bader_charge_e": 2.73}, "Gd": {"coordination": 6.2, "bond_A": 2.282, "bader_charge_e": 2.22}, "O": {"coordination": 2.9, "bond_A": 2.09, "bader_charge_e": -1.37}}, "mean_anion_shifts_from_fluorite_A": {"tetragonal_along_a": 0.474, "polar_along_c": -0.053, "antipolar_along_c": 0.315}}, "gap_eV": {"r²SCAN+rVV10": 4.04, "HSE06": 5.11}}}, "across the cation planes": {"motion": "The threefold oxygens go on through a plane of cations, by the Pbcm structure. That moves charge the opposite way to the other two routes.", "barrier_meV_per_formula_unit": {"r²SCAN+rVV10": 151.9, "r²SCAN": 163.0, "PBEsol": 152.5, "LDA": 150.2, "HSE06": 178.5}, "polarisation_uC_per_cm2": {"r²SCAN+rVV10": 66.1, "r²SCAN": 67.6, "PBEsol": 66.3, "LDA": 66.0}, "steepest_slope_as_a_field_there_and_back_MV_per_cm": {"r²SCAN+rVV10": [17.8, 18.0], "r²SCAN": [18.6, 18.6], "PBEsol": [18.3, 18.5], "LDA": [18.7, 19.1]}, "reversed_state's_energy_meV_per_formula_unit": {"r²SCAN+rVV10": -4.3, "r²SCAN": -4.6, "PBEsol": -3.9, "LDA": -3.7}, "r²SCAN+rVV10": {"anions'_mean_travel_against_the_cations_A": 0.689, "effective_charge_of_an_anion_over_that_travel_e": -2.05, "images": {"charge_switched_uC_per_cm2": [0.0, 7.4, 17.9, 31.6, 48.1, 66.1, 85.0, 101.8, 115.0, 124.8, 132.3], "energy_meV_per_formula_unit": [0.0, 9.3, 42.0, 91.8, 134.7, 151.6, 132.3, 86.6, 40.8, 5.9, -4.3], "largest_force_left_eV_per_A": 0.08}}, "top": {"r²SCAN+rVV10": {"a_b_c_A": [5.284, 4.985, 5.001], "volume_per_cation_site_A3": 32.93, "by_element": {"La": {"coordination": 6.4, "bond_A": 2.426, "bader_charge_e": 2.12}, "Hf": {"coordination": 6.1, "bond_A": 2.114, "bader_charge_e": 2.71}, "Gd": {"coordination": 6.7, "bond_A": 2.31, "bader_charge_e": 2.2}, "O": {"coordination": 3.1, "bond_A": 2.109, "bader_charge_e": -1.36}}, "mean_anion_shifts_from_fluorite_A": {"tetragonal_along_a": 0.351, "polar_along_c": 0.615, "antipolar_along_c": 0.616}}, "gap_eV": {"r²SCAN+rVV10": 3.94, "HSE06": 4.97}}}}, "easiest_uniform_route": {"r²SCAN+rVV10": "by the tetragonal structure", "r²SCAN": "by the tetragonal structure or with the layers changing roles (within 2 meV)", "PBEsol": "by the tetragonal structure", "HSE06": "with the layers changing roles", "note": "r²SCAN+rVV10 counts the second band with the layers changing roles. The other methods have only the first bands."}, "lowest_free_path_found": {"search": "PET-MAD relaxed 14 paths, towards 3 reversed states. The one that was kept, by its r²SCAN+rVV10 top, began as the route across the cation planes, taken by single rows of oxygen. It has 7 high summits in PET-MAD, of which r²SCAN+rVV10 refined 1. No path began from the second, lower band with the layers changing roles, which might have led to a lower one.", "barrier_meV_per_formula_unit": {"r²SCAN+rVV10": 45.3, "r²SCAN": 50.4, "PBEsol": 45.8, "LDA": 44.7, "HSE06": 56.2}, "PET-MAD": {"deepest_well_on_the_way_under_both_polar_states_meV_per_formula_unit": 7}, "r²SCAN+rVV10": {"barrier_eV_per_cell": 1.45, "barrier_over_the_lowest_uniform_one": 0.66, "rows_of_oxygen_at_the_top": {"under a fifth of the way": 0, "on their way": 4, "over four fifths of the way": 4}}, "top": {"r²SCAN+rVV10": {"a_b_c_A": [5.244, 5.007, 5.07], "volume_per_cation_site_A3": 33.29, "by_element": {"La": {"coordination": 6.2, "bond_A": 2.4, "bader_charge_e": 2.12}, "Hf": {"coordination": 6.6, "bond_A": 2.128, "bader_charge_e": 2.72}, "Gd": {"coordination": 6.3, "bond_A": 2.295, "bader_charge_e": 2.2}, "O": {"coordination": 3.3, "bond_A": 2.13, "bader_charge_e": -1.36}}, "mean_anion_shifts_from_fluorite_A": {"tetragonal_along_a": 0.329, "polar_along_c": 0.765, "antipolar_along_c": 0.761}}, "gap_eV": {"r²SCAN+rVV10": 4.13, "HSE06": 5.19}}}, "changes": {"from": "HfO2, stress-free", "the barrier to uniform reversal by the tetragonal structure, in meV per formula unit": {"r²SCAN+rVV10": -17.2, "r²SCAN": -20.2, "PBEsol": -17.9, "LDA": -16.2, "HSE06": -21.7, "methods_agree_on_the_sign": "yes"}, "the barrier to uniform reversal with the layers changing roles, in meV per formula unit": {"r²SCAN+rVV10": -0.3, "r²SCAN": -1.0, "PBEsol": -1.8, "HSE06": -0.9, "methods_agree_on_the_sign": "too close to tell among these, but there is no value in LDA"}, "the barrier to uniform reversal across the cation planes, in meV per formula unit": {"r²SCAN+rVV10": -15.8, "r²SCAN": -19.0, "PBEsol": -18.0, "LDA": -16.0, "HSE06": -21.6, "methods_agree_on_the_sign": "yes"}, "the barrier on the lowest free path found, in meV per formula unit": {"r²SCAN+rVV10": -15.6, "r²SCAN": -15.0, "PBEsol": -14.2, "LDA": -15.0, "methods_agree_on_the_sign": "yes"}, "the polarisation that reverses by the tetragonal structure, in μC/cm²": {"r²SCAN+rVV10": -5.1, "r²SCAN": -5.3, "PBEsol": -5.5, "LDA": -5.8, "methods_agree_on_the_sign": "yes"}, "the polarisation that reverses across the cation planes, in μC/cm²": {"r²SCAN+rVV10": -2.1, "r²SCAN": -1.7, "PBEsol": -1.4, "LDA": -1.4, "methods_agree_on_the_sign": "yes"}}, "r²SCAN+rVV10_structure_at_the_top_by_the_tetragonal_structure": {"cell_A": [[10.433, 0.0, 0.0], [0.0, 10.177, 0.0], [0.0, 0.0, 10.21]], "fractional_positions": {"La": "0.9890 0.9965 0.0157", "Hf": "0.0016 0.0032 0.5352; 0.0124 0.2405 0.2725; 0.0051 0.2656 0.7784; 0.9835 0.5170 0.0328; 0.9822 0.5018 0.5251; 0.0058 0.7512 0.2816; 0.0269 0.7224 0.7740; 0.2507 0.9987 0.2712; 0.2648 0.0126 0.7793; 0.2378 0.2532 0.0244; 0.2441 0.2511 0.5269; 0.2717 0.5095 0.7862; 0.2407 0.7446 0.0319; 0.2370 0.7414 0.5306; 0.4886 0.0112 0.0319; 0.4802 0.0033 0.5242; 0.5063 0.2391 0.2856; 0.5085 0.2556 0.7785; 0.4964 0.5083 0.0293; 0.4877 0.5104 0.5242; 0.5099 0.7416 0.2777; 0.5082 0.7520 0.7664; 0.7556 0.0030 0.2819; 0.7489 0.0304 0.7648; 0.7328 0.2457 0.0355; 0.7512 0.2444 0.5164; 0.7544 0.5016 0.2781; 0.7385 0.4990 0.7566; 0.7407 0.7497 0.0358; 0.7598 0.7658 0.5338", "Gd": "0.2523 0.5029 0.2745", "O": "0.1426 0.1256 0.1445; 0.0961 0.0944 0.3820; 0.1557 0.0999 0.6310; 0.1125 0.1229 0.8760; 0.0792 0.3627 0.1177; 0.1596 0.3367 0.3726; 0.0756 0.3453 0.6108; 0.1698 0.3563 0.8625; 0.1255 0.6264 0.1449; 0.0954 0.6180 0.4076; 0.1407 0.6018 0.6532; 0.1278 0.6048 0.9025; 0.1040 0.8663 0.1564; 0.1674 0.8554 0.3885; 0.0883 0.8471 0.6312; 0.1550 0.8600 0.8806; 0.3884 0.1380 0.1603; 0.3502 0.1247 0.4103; 0.3969 0.1324 0.6608; 0.3579 0.1423 0.9078; 0.3392 0.3987 0.1045; 0.4126 0.3757 0.3929; 0.3349 0.3911 0.6312; 0.4232 0.4071 0.8708; 0.3908 0.6447 0.1440; 0.3623 0.6430 0.4071; 0.3917 0.6348 0.6537; 0.3683 0.6517 0.8982; 0.3311 0.9055 0.1040; 0.4171 0.8971 0.3602; 0.3415 0.8851 0.6240; 0.4328 0.9077 0.8620; 0.6356 0.1050 0.1509; 0.6063 0.1038 0.4002; 0.6399 0.1442 0.6456; 0.6029 0.1256 0.8982; 0.5789 0.3531 0.1337; 0.6653 0.3451 0.3747; 0.5915 0.3909 0.6484; 0.6642 0.3694 0.8876; 0.6396 0.6083 0.1406; 0.5963 0.5907 0.3783; 0.6391 0.6358 0.6328; 0.6220 0.6343 0.8875; 0.5800 0.8526 0.1187; 0.6632 0.8453 0.3769; 0.6022 0.8858 0.6392; 0.7236 0.8917 0.8983; 0.8735 0.1427 0.1599; 0.8575 0.1206 0.4082; 0.8987 0.1374 0.6519; 0.8521 0.1570 0.8917; 0.8275 0.4022 0.1079; 0.9110 0.3862 0.3677; 0.8318 0.3913 0.6168; 0.9170 0.4306 0.8554; 0.8843 0.6292 0.1702; 0.8416 0.6205 0.4178; 0.8887 0.6311 0.6617; 0.8994 0.6958 0.9265; 0.8407 0.8756 0.1538; 0.9064 0.8742 0.4037; 0.8512 0.8962 0.6530"}}, "notes_on_the_results": {"doubts": ["In LDA the band with the layers changing roles settled on another way than in r²SCAN+rVV10, so its top (64.8 meV per formula unit) isn't counted as this route's barrier."]}, "run_times": ["tighter r²SCAN+rVV10 relaxations of the phases in our DFT code, 15 runs (95 atoms): 60 to 660 s each on 8 vCPUs (AMD EPYC, Intel Xeon).", "one route's r²SCAN+rVV10 relaxations and elastic bands in our DFT code, with starts and steps from PET-MAD, 5 runs (95 atoms): 671 to 2,349 s each on 8 vCPUs (AMD EPYC, Intel Xeon).", "a search for paths with PET-MAD, and its r²SCAN+rVV10 saddles in our DFT code, 2 runs (95 atoms): 1,352 to 1,929 s each on 16 vCPUs (AMD EPYC, Intel Xeon).", "r²SCAN+rVV10 single points in our DFT code, with a search for lower electronic states and Bader charges (95 atoms): 3,332 s on 16 vCPUs (Intel Xeon).", "the phases, bands and saddle relaxed again in r²SCAN, in our DFT code, with steps from PET-MAD (95 atoms): 1,805 s on 8 vCPUs (AMD EPYC).", "tighter r²SCAN relaxations of the phases in our DFT code (95 atoms): 1,136 s on 8 vCPUs (Intel Xeon).", "r²SCAN single points in our DFT code, with a search for lower electronic states (95 atoms): 1,782 s on 8 vCPUs (Intel Xeon).", "the phases, bands and saddle relaxed again in PBEsol, in our DFT code, with steps from PET-MAD (95 atoms): 2,630 s on 8 vCPUs (AMD EPYC).", "tighter PBEsol relaxations of the phases in our DFT code (95 atoms): 220 s on 8 vCPUs (AMD EPYC).", "PBEsol single points in our DFT code, with a search for lower electronic states (95 atoms): 1,412 s on 8 vCPUs (Intel Xeon).", "the phases, bands and saddle relaxed again in LDA, in our DFT code, with steps from PET-MAD (95 atoms): 5,409 s on 8 vCPUs (Intel Xeon).", "tighter LDA relaxations of the phases in our DFT code (95 atoms): 278 s on 8 vCPUs (Intel Xeon).", "LDA single points in our DFT code, with a search for lower electronic states (95 atoms): 442 s on 8 vCPUs (AMD EPYC).", "HSE06 single points in our DFT code, with a search for lower electronic states (95 atoms): 6,302 s on 16 vCPUs (Intel Xeon).", "r²SCAN+rVV10 single points in our DFT code, with a search for lower electronic states and Berry phases (95 atoms): 1,751 s on 16 vCPUs (Intel Xeon).", "r²SCAN single points in our DFT code, with a search for lower electronic states and Berry phases (95 atoms): 4,255 s on 8 vCPUs (Intel Xeon).", "PBEsol single points in our DFT code, with a search for lower electronic states and Berry phases (95 atoms): 3,337 s on 8 vCPUs (Intel Xeon).", "LDA single points in our DFT code, with a search for lower electronic states and Berry phases (95 atoms): 1,249 s on 8 vCPUs (AMD EPYC).", "r²SCAN+rVV10 single points in our DFT code, with a search for lower electronic states, 3 runs (95 atoms): 159 to 202 s each on 16 vCPUs (AMD EPYC, Intel Xeon).", "HSE06 single points in our DFT code, with a search for lower electronic states (95 atoms): 87 s on one H100."]}